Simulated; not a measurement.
{"formula": "MgPd4Pt", "space_group": "Cmmm", "property": "relaxed structure and formation energy", "method": {"name": "r²SCAN", "program": "dft", "known_error": "On alloys and other crystals with few anions or none in our tests, it missed measured formation enthalpies by 0.05 eV per atom and volumes by 1.5% on average. Its competing phases and elements may have used one too. Put on one zero, their energies agreed within 0.13 meV per atom in nine of ten, but about one magnetic run in fifty ended in another state."}, "notes": ["A learned potential took the relaxation's first steps, and DFT finished it. No distortion of lower symmetry was looked for, except any that an order of spins or orbitals brings, so the crystal may be unstable against one.", "The values with spin–orbit coupling rest on a further run, with no atom moved. All the others leave it out.", "The hull is built from a list of measured and predicted phases of these elements, in the same method. Most of those were relaxed by a learned potential and then loosely by DFT, which in a few left the potential's cell as it was.", "In our tests the cohesive energies of 22 transition metals missed by 0.4 eV per atom on average, and a compound carries its elements' errors in proportion.", "The states at the Fermi level are averaged over about 0.1 eV.", "A label such as Pd1 counts that element's sites, in the structure's order.", "The formation energy is relative to hcp Mg, fcc Pd (ferromagnetic in r²SCAN, unlike the real metal; the moments lower that metal by about 10 meV per Pd atom) and fcc Pt.", "Our list of phases has no other structure of this formula, so none was compared."], "structure": {"cell": {"a": 3.918, "b": 11.72, "c": 3.935}, "sites": [["Mg", "2a", 0, 0, 0], ["Pd", "4i", 0, 0.3356, 0], ["Pd", "4j", 0, 0.167, 0.5], ["Pt", "2c", 0.5, 0, 0.5]], "relaxed_in": "r²SCAN", "before_relaxation": {"source": "a calculated one from the Alexandria database", "space_group": "Cmmm", "cell": {"a": 3.95, "b": 11.79, "c": 3.99}, "sites": [["Mg", "2a", 0, 0, 0], ["Pd", "4i", 0, 0.3355, 0], ["Pd", "4j", 0, 0.1666, 0.5], ["Pt", "2c", 0.5, 0, 0.5]]}}, "values": {"formation_energy_eV_per_atom": -0.366, "energy_above_hull_meV_per_atom": 3, "cohesive_energy_eV_per_atom": 4.33, "band_gap_eV": 0.0, "states_at_fermi_level_per_eV_per_atom": 1.06, "unenhanced_sommerfeld_coefficient_mJ_per_K2_per_mol_of_atoms": 2.5, "density_g_per_cm3": 11.86, "volume_Å3_per_atom": 15.06, "magnetic_order": "none", "formation_energy_with_spin_orbit_eV_per_atom": -0.359, "band_gap_with_spin_orbit_eV": 0.0, "states_at_fermi_level_with_spin_orbit_per_eV_per_atom": 1.04, "dimensions_of_bonding": 3, "is_polar": false, "nearest_neighbours_Å": {"Mg–Pd": 2.75, "Pd–Pt": 2.75, "Pd–Pd": 2.76}, "neighbours": {"Mg": "8 Pd (4 at 2.75 and 4 at 2.78 Å) and 4 Pt at 2.78 Å [cuboctahedron]", "Pd1": "2 Mg at 2.75 Å, 2 Pt at 2.75 Å and 8 Pd (4 at 2.78, 2 at 2.79 and 2 at 2.80 Å) [cuboctahedron]", "Pd2": "8 Pd (2 at 2.76, 4 at 2.78 and 2 at 2.79 Å), 2 Pt at 2.77 Å and 2 Mg at 2.78 Å [cuboctahedron]", "Pt": "8 Pd (4 at 2.75 and 4 at 2.77 Å) and 4 Mg at 2.78 Å [cuboctahedron]"}, "shortest_distances_of_other_pairs_Å": {"Mg–Mg": 3.92, "Pt–Pt": 3.92}, "lowest_mixture_of_other_formulas": [{"formula": "MgPd5", "space_group": "Cmmm", "share_of_atoms": 0.5, "formation_energy_eV_per_atom": -0.334, "structure_is_from": "Alexandria"}, {"formula": "MgPd6Pt", "space_group": "Fm-3m", "share_of_atoms": 0.333, "formation_energy_eV_per_atom": -0.291, "structure_is_by_analogy": true}, {"formula": "MgPt3", "space_group": "Pm-3m", "share_of_atoms": 0.167, "formation_energy_eV_per_atom": -0.625, "structure_is_from": "the Materials Project"}], "energy_above_that_mixture_meV_per_atom": 3}, "notes_on_the_results": {"notes": ["The relaxed crystal is itself among the listed phases, one from Alexandria.", "No lower state came from starting with parallel or opposed spins."]}, "run_times": {"relaxation_and_ground_state": ["The learned potential PET-MAD, first guess at the structure, which DFT may not use (6 atoms): 16 s on 4 vCPUs (AMD EPYC).", "r²SCAN single point, 17 runs: from 7 s (6 atoms, 400 k-points, light settings) to 39 s (12 atoms, 200 k-points, spin-polarised, light settings) on 4 vCPUs (AMD EPYC), summing to 4.8 min.", "r²SCAN single point, 2 runs (12 atoms, spin-polarised, light settings): 13 s (270 k-points) and 16 s (200 k-points) on 16 vCPUs (AMD EPYC).", "r²SCAN relaxation (6 atoms, 400 k-points, 5 steps): 16 s on 4 vCPUs (AMD EPYC).", "r²SCAN single point with band energies (6 atoms, 480 k-points, bands at 375 k-points): 7 s on 16 vCPUs (AMD EPYC).", "r²SCAN single point with density of states (6 atoms, 288 k-points, 2,304-point k-mesh for the density of states): 14 s on 4 vCPUs (AMD EPYC).", "r²SCAN+SOC single point with density of states (6 atoms, 288 k-points, 2,304-point k-mesh for the density of states): 22 s on 16 vCPUs (AMD EPYC).", "Together these used 38 vCPU-minutes."]}}